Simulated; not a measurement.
{"formula": "Y2AgO2", "space_group": "I4/mmm", "property": "orbital make-up of the electronic states", "method": {"name": "r²SCAN, with Löwdin's projections of the states", "program": "our DFT code", "known_error": "In our tests on 61 crystals, our DFT code and VASP agreed within 0.05 eV on a centre and 1 point on a share nine times in ten, but another choice of orbitals often changes a share by 10 to 60% of itself, and typically moves a centre by 0.1 eV, or by 0.3 for an early metal's d and 0.7 for a metal's p."}, "notes": ["Our DFT code projects the states on free atoms' orbitals, made orthogonal by Löwdin's method, and our own script averages over energy, so counts and shares are approximate.", "A shell's centre is the mean energy of the middle 80% of its filled states, over all its element's atoms, and its marks are the means around their 10% and 90% points. Its count includes its share of the bonds, so a formally empty shell has one too.", "What a shell has below the lowest energy that is counted, as in the 2s bands of N, O and F, is left out, so its count can be short.", "Energies are from the Fermi level, and states are counted down to −12 eV. A shell may have gaps between its marks, so its centre is a mean and needn't be a level. Weight in a distant band can pull a mark far out, and the centre too.", "Densities of states are of both spins, and are converged to about 5%, except beside narrow peaks and in dips. Those at the Fermi level are averaged over about 0.1 eV, so beside a steep edge they take in its tail.", "The rest of the states lies in shells that aren't named, such as most elements' outer s, or in no orbital, as between the atoms. Most metals' empty p shells aren't projected on, so their neighbours' counts and shares take in part of that weight.", "The d shell of Y is wide enough to take in part of the neighbours' states, so its weight in the filled states and at the Fermi level can be too high."], "structure": {"cell": {"a": 3.905, "c": 11.931}, "sites": [["Ag", "2a", 0, 0, 0], ["Y", "4e", 0, 0, 0.3405], ["O", "4d", 0, 0.5, 0.25]], "relaxed_in": "r²SCAN", "starting_structure": "a calculated one from the Alexandria database"}, "values": {"filled_shells": {"Ag 4d": {"electrons_per_atom": 9.8, "centre_eV": -4.85, "lower_mark_eV": -5.3, "upper_mark_eV": -4.5}, "Y 4d": {"electrons_per_atom": 1.5, "centre_eV": -4.41, "lower_mark_eV": -6.2, "upper_mark_eV": -0.5}, "O 2p": {"electrons_per_atom": 4.9, "centre_eV": -5.21, "lower_mark_eV": -6.2, "upper_mark_eV": -3.9}}, "states_at_the_fermi_level_per_eV_per_atom": 0.17, "mean_states_per_eV_per_atom_in_ranges_from_the_fermi_level": {"−1.5 to 0 eV": 0.15, "−0.3 to 0 eV": 0.2, "0 to 0.3 eV": 0.16, "0 to 1.5 eV": 0.34}, "shares_at_the_fermi_level_percent": {"Y 4d": 57, "O 2p": 4, "Ag 4d": 2, "the rest": 37}, "states_at_the_fermi_level_per_eV_per_atom_of_its_element": {"Ag 4d": 0.015, "Y 4d": 0.25, "O 2p": 0.018}}, "ground_state": {"method": "r²SCAN", "program": "our DFT code", "energy_above_hull_meV_per_atom": 41, "magnetic_order": "none"}, "notes_on_the_results": {"notes": ["Within 1.5 eV of the Fermi level the density of states, per eV and atom and averaged over about 0.1 eV, is highest (0.94) at +1.30 eV. Within 1.5 eV of the Fermi level it is lowest (0.033) at −1.25 eV."]}, "run_times": {"this_property": ["Our DFT code, r²SCAN single point with density of states (5 atoms, 10×10×10 k-mesh, 18×18×18 k-mesh for the density of states): 9 s on 16 vCPUs (AMD EPYC)."]}}